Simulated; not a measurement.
{"property": "binding energies and charge levels of a defect pair", "host": "hafnon, HfSiO₄", "formula": "HfSiO4", "space_group": "I4_1/amd", "defect": "N on a site of O next to N on a site of O", "symbol": "N_O–N_O", "method": "The defects' values and the gaps are calculated by DFT, and not measured. The main ones are the hybrid HSE06's, with PBE0's and r²SCAN's beside them where those were obtained. The program is the DFT code, a plane-wave PAW code, at 420 eV, with one mean-value k-point in each supercell. In every functional the cell is held at r²SCAN's lattice, and the host's sites and the distances between them are r²SCAN's. At each charge r²SCAN relaxed many starts in the small cell (sites, bonds made or broken, spins and random moves), and the best of those in the main cell. HSE06 then relaxed the best few at the charges that might be stable, with further starts where a carrier might settle on one atom. PBE0, whose gap is wider, relaxed HSE06's lowest states again. Charged cells have Kumagai and Oba's correction (Phys. Rev. B 89, 195205), by our own code, with the static permittivity. Band edges are the perfect crystal's in the same functional, a hybrid's from a coarse mesh plus r²SCAN's change to a fine one, and they aren't shifted to the measured gap. As a check of the size, r²SCAN's lowest structures were relaxed again in the large cell. There is no spin–orbit coupling, dispersion term or vibrational energy. Each run's spin is collinear and fixed. Open shells with no net spin were tried only on dangling bonds in a covalent crystal, or where some moments had turned over by themselves. Holes on separate anions were mostly tried only with parallel spins, so their net spin is undecided.", "known_error": "Against 60 measured levels of pairs, most of them in Si and none a deep one in an oxide, this method's HSE06 missed by 0.09 eV on average and by at most 0.42, so close levels or spins may be in the wrong order, and 14 of the 60 came out metastable or at or beyond a band's edge. Against 18 measured binding energies HSE06 missed by 0.21 eV on average and by at most 0.74, nearly always binding too strongly. Other functionals' values weren't checked against measurements. Levels in wide-gap oxides and nitrides are probably less sure, since they move with the share of exact exchange. The large cell moved about 95% of r²SCAN's levels and bindings by 0.09 eV or less, though it tends to move a layered host's further. Searching 61 defects again, with three times the random moves, found a lower state in HSE06 for 5 of them, by 0.2 to 0.5 eV, and at 7 of 183 stable charges.", "definitions": "The two parts are nearest neighbours of their kinds of site, and an interstitial lies beside its partner or on an atom beside it. A binding energy is the separate parts' energy less the pair's, so it's positive where they attract. At a fixed charge the parts share it in the cheapest way that their counted states allow, which may leave a hole (h⁺) or an electron (e⁻) to the crystal. At a given Fermi level each has its own stable charge, and electrons come and go at that level. A neutral defect is the lowest of its neutral state and its charged ones with their carriers given to the crystal, at the band's edge or self-trapped. Each charge has the lowest sites, shape and spin that were found for it, so a level may join states on unlike sites. Levels are thermodynamic. Stable charges, structures and unlabelled values are HSE06's. A level at or just beyond an edge is of a localised state, and may lie inside the real gap, above all where HSE06's is too narrow. Another functional's values are for the same charges, from its own valence band, and may lie outside its own gap. They're left out where no such state was obtained in it, or its lowest isn't counted. A state isn't counted if a carrier has over 30% of its weight spread on the far half of the atoms, so shallow, hydrogen-like levels are missing, and such a donor or acceptor shows as charged across the gap. Nor is one in which the host breaks down at an extreme charge, by joining its anions with more holes than the parts bring or by further atoms leaving their sites, though most that have a milder charge's shape do count, as do most pairs with v_O at +2. Such states weren't searched in full. A state's energy is its cell's less the perfect cell's, with its electrons exchanged at the valence band's top and no reservoir for its atoms. Its nearest atoms are in Å from its middle. An atom's moment is the spin in its share of the cell, which can be a neighbour's dangling bond's. A small v is a vacancy.", "notes_with_values_in_HSE06_unless_they_name_another_method": ["Some of these results are doubtful; see the notes after them."], "band_gap_eV": {"HSE06": 7.24, "PBE0": 8.02, "r2SCAN": 6.0}, "binding_energies": {"at_fixed_charge": [{"reaction": "N_O(+1) + N_O(+2) → N_O–N_O(+3)", "binding_eV": {"HSE06": 3.66, "PBE0": 3.67, "r2SCAN": 3.52, "r2SCAN_in_the_large_cell": 3.51}}, {"reaction": "N_O(+1) + N_O(+1) → N_O–N_O(+2)", "binding_eV": {"HSE06": 3.27, "PBE0": 3.27, "r2SCAN": 2.88, "r2SCAN_in_the_large_cell": 2.9}}, {"reaction": "N_O(0) + N_O(+1) → N_O–N_O(+1)", "binding_eV": {"HSE06": 2.46, "PBE0": 2.46, "r2SCAN": 2.22, "r2SCAN_in_the_large_cell": 2.23}}, {"reaction": "N_O(0) + N_O(0) → N_O–N_O(0)", "binding_eV": {"HSE06": 1.32, "PBE0": 1.31, "r2SCAN": 1.07, "r2SCAN_in_the_large_cell": 1.07}}, {"reaction": "N_O(-1) + N_O(-1) → N_O–N_O(-2)", "binding_eV": {"HSE06": -0.37, "PBE0": -0.37, "r2SCAN": -0.37, "r2SCAN_in_the_large_cell": -0.38}}], "by_fermi_level_in_HSE06": [{"fermi_level": "the valence band's top", "reaction": "N_O(+5) + N_O(+5) + 7 e⁻ → N_O–N_O(+3)", "doubt": "Undecided, since in HSE06 it would move by +2.1 eV with the rearranged states that aren't counted.", "binding_eV": {"HSE06": -3.11}}, {"fermi_level": "mid-gap", "reaction": "N_O(-1) + N_O(-1) → N_O–N_O(-2)", "binding_eV": {"HSE06": -0.37}}, {"fermi_level": "the conduction band's bottom", "reaction": "N_O(-1) + N_O(-1) → N_O–N_O(-2)", "binding_eV": {"HSE06": -0.37}}], "between_neutral_defects_in_HSE06": {"binding_eV": {"HSE06": 1.32}, "with_their_carriers_in_the_crystal": []}, "further_apart_in_r2SCAN": {"charge": -2, "about": "Some pairings beyond nearest neighbours, on the nearest pair's kinds of site, each relaxed once at its spin, with no search. A negative energy means that it's bound more strongly.", "pairings": [{"sites_apart_Å": 3.36, "energy_above_the_nearest_pair_eV": {"r2SCAN": -0.14}}, {"sites_apart_Å": 4.03, "energy_above_the_nearest_pair_eV": {"r2SCAN": 0.04}}, {"sites_apart_Å": 4.14, "energy_above_the_nearest_pair_eV": {"r2SCAN": -0.15}}, {"sites_apart_Å": 4.19, "energy_above_the_nearest_pair_eV": {"r2SCAN": 0.06}}, {"sites_apart_Å": 4.53, "energy_above_the_nearest_pair_eV": {"r2SCAN": -0.15}}, {"sites_apart_Å": 4.9, "energy_above_the_nearest_pair_eV": {"r2SCAN": -0.12}}, {"sites_apart_Å": 4.91, "energy_above_the_nearest_pair_eV": {"r2SCAN": -0.13}}]}}, "stable_charges_in_HSE06": [3, 2, 1, 0, -2], "charge_transition_levels": [{"transition": "(+3/+2)", "above_valence_band_eV": {"HSE06": 1.51, "PBE0": 1.91, "r2SCAN": 0.79, "r2SCAN_in_the_large_cell": 0.75}, "below_conduction_band_in_HSE06_eV": 5.73}, {"transition": "(+2/+1)", "above_valence_band_eV": {"HSE06": 2.2, "PBE0": 2.58, "r2SCAN": 1.22, "r2SCAN_in_the_large_cell": 1.23}, "below_conduction_band_in_HSE06_eV": 5.04}, {"transition": "(+1/0)", "above_valence_band_eV": {"HSE06": 2.53, "PBE0": 2.92, "r2SCAN": 1.71, "r2SCAN_in_the_large_cell": 1.71}, "below_conduction_band_in_HSE06_eV": 4.71}, {"transition": "(0/-2)", "above_valence_band_eV": {"HSE06": 3.45, "PBE0": 3.84, "r2SCAN": 2.52, "r2SCAN_in_the_large_cell": 2.53}, "below_conduction_band_in_HSE06_eV": 3.8}], "levels_of_metastable_charges_between": [{"transition": "(0/-1)", "above_valence_band_eV": {"HSE06": 3.79, "r2SCAN": 2.68}, "below_conduction_band_in_HSE06_eV": 3.45}, {"transition": "(-1/-2)", "above_valence_band_eV": {"HSE06": 3.1, "r2SCAN": 2.36}, "below_conduction_band_in_HSE06_eV": 4.14}], "parts_alone": {"N_O": {"stable_charges_in_HSE06": [5, 2, 1, 0, -1], "charge_transition_levels": [{"transition": "(+5/+2)", "above_valence_band_eV": {"HSE06": 0.94, "PBE0": 1.32}, "below_conduction_band_in_HSE06_eV": 6.3}, {"transition": "(+2/+1)", "above_valence_band_eV": {"HSE06": 1.12, "PBE0": 1.51, "r2SCAN": 0.16, "r2SCAN_in_the_large_cell": 0.14}, "below_conduction_band_in_HSE06_eV": 6.12}, {"transition": "(+1/0)", "above_valence_band_eV": {"HSE06": 1.39, "PBE0": 1.77, "r2SCAN": 0.56, "r2SCAN_in_the_large_cell": 0.55}, "below_conduction_band_in_HSE06_eV": 5.85}, {"transition": "(0/-1)", "above_valence_band_eV": {"HSE06": 2.6, "PBE0": 3.0, "r2SCAN": 1.8, "r2SCAN_in_the_large_cell": 1.8}, "below_conduction_band_in_HSE06_eV": 4.64}], "levels_of_metastable_charges_between": [{"transition": "(+5/+4)", "above_valence_band_eV": {"HSE06": 0.95, "PBE0": 1.32}, "below_conduction_band_in_HSE06_eV": 6.29}, {"transition": "(+4/+3)", "above_valence_band_eV": {"HSE06": 1.27, "PBE0": 1.65, "r2SCAN": 0.28, "r2SCAN_in_the_large_cell": 0.29}, "below_conduction_band_in_HSE06_eV": 5.97}, {"transition": "(+3/+2)", "above_valence_band_eV": {"HSE06": 0.61, "PBE0": 1.0, "r2SCAN": -0.26, "r2SCAN_in_the_large_cell": -0.26}, "below_conduction_band_in_HSE06_eV": 6.63}]}}, "states": [{"method": "HSE06", "charge": 3, "stable_for_fermi_levels_eV": [0.0, 1.51], "net_spin_μB": 1, "structure": "One N lies on a 3-fold site of O, with 1 N at 1.16 Å, 1 Si at 1.85 Å and 2 Hf at 2.45 to 2.94 Å. One N lies 0.91 Å from a 3-fold site of O, with 1 N at 1.16 Å, 2 Hf at 2.23 to 2.28 Å, 5 O at 2.59 to 2.83 Å and 1 Si at 2.72 Å. A 3-fold site of O is empty, 2.71 Å from the N and 1.58 Å from the N. Those two atoms are 1.16 Å apart. Of the host's other atoms, these have drawn together: Si–O from 3.30 to 1.75 Å. Of the host's other atoms, these have drawn apart: O–Hf from 2.26 to 3.17 Å. Its largest moments, in μB, are 0.39 on N and 0.37 on N.", "energy_eV": {"HSE06": 364.89}, "of_which_Kumagai_Oba_correction_eV": 1.133, "nearest_atoms": ["N 0.01 -0.30 -1.25", "N -0.01 -0.15 -0.10", "Si 0.00 -1.91 -2.18", "Hf -0.01 -1.99 1.16", "Hf -0.01 2.07 -0.65", "Si 0.00 2.39 2.92", "O 0.00 2.97 1.42", "O 0.01 -2.87 -0.91", "O 2.01 -1.64 0.55", "O -2.02 -1.67 0.55", "O -1.24 1.52 3.45", "O 1.23 1.53 3.46", "O -1.23 -1.74 -3.16", "O 1.20 1.79 -2.46", "O -1.20 1.77 -2.46", "O 1.24 -1.76 -3.15", "O -1.99 1.69 -0.11", "O 1.99 1.71 -0.11", "O 1.19 -1.65 2.88", "O -1.20 -1.67 2.88", "O -0.01 3.49 4.28"], "next_state_found": {"method": "HSE06", "higher_by_eV": {"HSE06": 0.17}, "net_spin_μB": 1, "structure": "One N lies between the sites, with 1 N at 1.17 Å, 2 Hf at 2.38 to 2.65 Å, 6 O at 2.44 to 2.92 Å and 2 Si at 2.66 to 2.85 Å. One N lies 0.71 Å from a 3-fold site of O, with 1 N at 1.17 Å, 1 Si at 1.86 Å and 1 Hf at 2.33 Å. A 3-fold site of O is empty, 1.13 Å from the N and 2.21 Å from the N. Those two atoms are 1.17 Å apart. Of the host's other atoms, these have drawn together: Si–O from 3.30 to 1.74 Å. Of the host's other atoms, these have drawn apart: O–Hf from 2.26 to 3.13 Å. Its largest moments, in μB, are 0.55 on N and 0.23 on N."}}, {"method": "HSE06", "charge": 2, "stable_for_fermi_levels_eV": [1.51, 2.2], "net_spin_μB": 0, "structure": "One N lies 0.31 Å from a 3-fold site of O, with 1 N at 1.23 Å, 1 Si at 1.81 Å and 2 Hf at 2.15 to 2.94 Å. One N lies between the sites, with 1 N at 1.23 Å, 2 Hf at 2.14 to 2.16 Å, 4 O at 2.61 to 2.77 Å and 1 Si at 2.67 Å. A 3-fold site of O is empty, 2.62 Å from the N and 1.44 Å from the N. Those two atoms are 1.23 Å apart. Of the host's other atoms, these have drawn together: Si–O from 3.30 to 1.76 Å. Of the host's other atoms, these have drawn apart: O–Hf from 2.26 to 3.17 Å.", "energy_eV": {"HSE06": 366.404}, "of_which_Kumagai_Oba_correction_eV": 0.487, "nearest_atoms": ["N 0.01 -0.23 -1.25", "N -0.01 -0.18 -0.03", "Si 0.00 -1.79 -2.16", "Hf -0.01 -2.00 1.09", "Hf 0.00 1.86 -0.74", "Si 0.00 2.33 2.85", "O 0.00 2.90 1.36", "O 2.04 -1.70 0.50", "O -2.05 -1.73 0.50", "O 0.01 -2.86 -0.97", "O -1.23 1.47 3.40", "O 1.23 1.47 3.41", "O 1.22 1.78 -2.59", "O -1.23 1.77 -2.59", "O -1.21 -1.73 -3.20", "O 1.23 -1.75 -3.20", "O -2.05 1.66 -0.22", "O 2.04 1.68 -0.22", "O 1.19 -1.69 2.82", "O -1.21 -1.71 2.82", "O -0.01 3.43 4.22"], "next_state_found": {"method": "HSE06", "higher_by_eV": {"HSE06": 0.51}, "net_spin_μB": 2, "structure": "One N lies between the sites, with 1 N at 1.27 Å, 1 Si at 1.84 Å and 1 Hf at 2.29 Å. One N lies 0.73 Å from a 3-fold site of O, with 1 N at 1.27 Å, 1 Si at 1.84 Å and 2 Hf at 2.46 to 2.49 Å. A 3-fold site of O is empty, 1.01 Å from the N and 2.26 Å from the N. Those two atoms are 1.27 Å apart. Its largest moments, in μB, are 0.86 on N and 0.75 on N."}}, {"method": "HSE06", "charge": 1, "stable_for_fermi_levels_eV": [2.2, 2.53], "net_spin_μB": 1, "structure": "One N lies 0.92 Å from a 3-fold site of O, with 1 N at 1.37 Å, 1 Si at 1.78 Å and 1 Hf at 2.15 Å. One N lies 0.62 Å from a 3-fold site of O, with 1 N at 1.37 Å, 1 Si at 1.76 Å and 2 Hf at 2.25 to 2.39 Å. Those two atoms are 1.37 Å apart. Its largest moments, in μB, are 0.60 on N and 0.24 on N.", "energy_eV": {"HSE06": 368.6}, "of_which_Kumagai_Oba_correction_eV": 0.136, "nearest_atoms": ["N 0.27 -0.52 -0.36", "N -0.27 0.52 0.36", "Si 0.87 0.98 1.62", "Si 0.65 -2.14 0.23", "Hf 0.78 1.23 -1.50", "Hf -2.57 1.05 0.05", "O 2.05 1.18 0.54", "O -1.34 1.14 -1.84", "O -0.51 -2.37 1.31", "O 0.88 -0.17 2.74", "O 0.72 -3.12 -1.04", "O 1.94 -2.18 1.19", "O -2.56 -1.01 -0.33", "O -2.54 -0.15 1.99"], "next_state_found": {"method": "HSE06", "higher_by_eV": {"HSE06": 1.2}, "net_spin_μB": 1, "structure": "One N lies on a 3-fold site of O, with 1 N at 1.36 Å, 1 Si at 1.73 Å and 2 Hf at 2.12 to 2.52 Å. One N lies between the sites, with 1 N at 1.36 Å and 2 Hf at 2.05 Å. A 3-fold site of O is empty, 2.37 Å from the N and 1.01 Å from the N. Those two atoms are 1.36 Å apart. Of the host's other atoms, these have drawn together: Si–O from 3.30 to 1.76 Å. Of the host's other atoms, these have drawn apart: O–Hf from 2.26 to 3.16 Å. Its largest moments, in μB, are 0.54 on N and 0.35 on N."}}, {"method": "HSE06", "charge": 0, "stable_for_fermi_levels_eV": [2.53, 3.45], "net_spin_μB": 0, "structure": "One N lies 0.84 Å from a 3-fold site of O, with 1 N at 1.51 Å, 1 Si at 1.69 Å and 1 Hf at 2.05 Å. One N lies 0.55 Å from a 3-fold site of O, with 1 N at 1.51 Å, 1 Si at 1.73 Å and 2 Hf at 2.22 to 2.24 Å. Those two atoms are 1.51 Å apart.", "energy_eV": {"HSE06": 371.127}, "of_which_Kumagai_Oba_correction_eV": 0, "nearest_atoms": ["N 0.32 -0.55 -0.40", "N -0.32 0.55 0.40", "Si 0.66 -2.08 0.23", "Si 0.85 0.98 1.60", "Hf 0.80 1.17 -1.42", "Hf -2.49 1.03 0.08", "O 2.09 1.21 0.60", "O -1.33 1.15 -1.83", "O -0.49 -2.37 1.34", "O 0.75 -3.16 -1.00", "O 0.89 -0.17 2.75", "O -2.58 -1.03 -0.29", "O 1.94 -2.22 1.23", "O -2.56 -0.17 2.05", "O 0.78 -0.15 -3.25"], "next_state_found": {"method": "HSE06", "higher_by_eV": {"HSE06": 1.27}, "net_spin_μB": 2, "structure": "One N lies on a 3-fold site of O, with 1 Si at 1.71 Å and 2 Hf at 2.17 to 2.30 Å. One N lies on a 3-fold site of O, with 1 Si at 1.71 Å and 2 Hf at 2.16 to 2.27 Å. Those two atoms are 2.79 Å apart. Its largest moments, in μB, are 0.91 on N and 0.84 on N."}}, {"method": "HSE06", "charge": -1, "stable_for_fermi_levels_eV": null, "net_spin_μB": 1, "structure": "One N lies on a 3-fold site of O, with 1 Si at 1.65 Å and 2 Hf at 2.04 to 2.19 Å. One N lies on a 3-fold site of O, with 1 Si at 1.70 Å and 2 Hf at 2.14 to 2.24 Å. Those two atoms are 2.74 Å apart. Its largest moments, in μB, are 0.75 on N and 0.15 on N.", "energy_eV": {"HSE06": 374.913}, "of_which_Kumagai_Oba_correction_eV": 0.131}, {"method": "HSE06", "charge": -2, "stable_for_fermi_levels_eV": [3.45, 7.24], "net_spin_μB": 0, "structure": "One N lies on a 3-fold site of O, with 1 Si at 1.64 Å and 2 Hf at 2.04 to 2.11 Å. One N lies on a 3-fold site of O, with 1 Si at 1.64 Å and 2 Hf at 2.04 to 2.11 Å. Those two atoms are 3.07 Å apart.", "energy_eV": {"HSE06": 378.017}, "of_which_Kumagai_Oba_correction_eV": 0.528, "nearest_atoms": ["N -1.05 -1.05 -0.38", "N 1.05 1.05 0.38", "Si -1.03 -2.25 -1.49", "Si 2.25 1.03 1.49", "Hf -0.95 0.95 0.00", "Hf -1.03 -2.19 1.40", "Hf 2.19 1.03 -1.40", "O 3.54 1.03 0.47", "O -1.03 -3.54 -0.48", "O -1.06 -0.18 1.99", "O 0.18 1.06 -1.99", "O -2.24 -2.31 -2.61", "O 2.31 2.24 2.61", "O 2.30 -0.17 2.61", "O 0.17 -2.30 -2.61", "O 2.31 3.15 -1.11", "O -3.15 -2.31 1.11", "O 1.08 -2.29 1.10", "O 2.29 -1.08 -1.10", "O -1.06 2.28 1.96", "O -2.28 1.07 -1.96"], "next_state_found": {"method": "HSE06", "higher_by_eV": {"HSE06": 0.08}, "net_spin_μB": 0, "structure": "One N lies on a 3-fold site of O, with 1 Si at 1.63 Å and 2 Hf at 2.02 to 2.13 Å. One N lies on a 3-fold site of O, with 1 Si at 1.63 Å and 2 Hf at 2.02 to 2.13 Å. Those two atoms are 2.53 Å apart."}}, {"method": "HSE06", "charge": -3, "stable_for_fermi_levels_eV": null, "net_spin_μB": 1, "structure": "One N lies on a 3-fold site of O, with 1 Si at 1.64 Å and 2 Hf at 2.04 to 2.10 Å. One N lies on a 3-fold site of O, with 1 Si at 1.64 Å and 2 Hf at 2.00 to 2.16 Å. Those two atoms are 2.92 Å apart. Its largest moments, in μB, are 0.26 on Si.", "energy_eV": {"HSE06": 386.263}, "of_which_Kumagai_Oba_correction_eV": 1.103}, {"method": "HSE06", "charge": -4, "stable_for_fermi_levels_eV": null, "net_spin_μB": 0, "structure": "One N lies on a 3-fold site of O, with 1 Si at 1.64 Å and 2 Hf at 2.04 to 2.11 Å. One N lies on a 3-fold site of O, with 1 Si at 1.63 Å and 2 Hf at 2.00 to 2.16 Å. Those two atoms are 2.94 Å apart. Of the host's other atoms, these have drawn together: Si–Si from 3.61 to 2.31 Å. Of the host's other atoms, these have drawn apart: Si–O from 1.62 to 2.72 Å.", "energy_eV": {"HSE06": 392.69}, "of_which_Kumagai_Oba_correction_eV": 2.005}, {"method": "HSE06", "charge": -5, "stable_for_fermi_levels_eV": null, "net_spin_μB": 1, "structure": "One N lies between the sites, with 2 Si at 1.76 to 1.81 Å and 2 Hf at 2.16 to 2.18 Å. One N lies on a 3-fold site of O, with 1 Si at 1.63 Å and 2 Hf at 2.05 to 2.13 Å. A 3-fold site of O is empty, 1.41 Å from the N and 2.46 Å from the N. Those two atoms are 2.75 Å apart. Of the host's other atoms, these have drawn together: Si–Hf from 3.61 to 2.61 Å and Hf–Hf from 3.61 to 3.01 Å. Of the host's other atoms, these have drawn apart: O–Hf from 2.26 to 3.06 Å. Its largest moments, in μB, are 0.30 on Hf, 0.24 on Hf and 0.11 on Si.", "energy_eV": {"HSE06": 401.068}, "of_which_Kumagai_Oba_correction_eV": 3.077}, {"method": "HSE06", "charge": -6, "stable_for_fermi_levels_eV": null, "net_spin_μB": 0, "structure": "One N lies on a 3-fold site of O, with 1 Si at 1.66 Å and 2 Hf at 1.97 to 2.14 Å. One N lies on a 3-fold site of O, with 1 Si at 1.66 Å and 2 Hf at 1.97 to 2.14 Å. Those two atoms are 2.54 Å apart. Of the host's other atoms, these have drawn together: Si–Si from 3.61 to 2.32 Å and Si–Si from 3.61 to 2.32 Å. Of the host's other atoms, these have drawn apart: Si–O from 1.62 to 2.72 Å and O–Si from 1.62 to 2.72 Å.", "energy_eV": {"HSE06": 408.745}, "of_which_Kumagai_Oba_correction_eV": 4.158}], "search": {"charges_tried": [-6, -5, -4, -3, -2, -1, 0, 1, 2, 3, 4, 5, 6], "r2SCAN_relaxations_in_the_small_cell": 715, "r2SCAN_relaxations_in_the_main_cell": 70, "HSE06_relaxations": 37}, "host_crystal": {"lattice": "relaxed in r²SCAN", "primitive_cell_Å": ["3.2908 3.2908 2.9857", "-3.2908 -3.2908 2.9857", "3.2908 -3.2908 -2.9857"], "atoms_Å": ["Hf 0.0000 -1.6454 0.7464", "Hf 3.2908 -1.6454 2.2393", "Si 3.2908 -1.6454 -0.7464", "Si 0.0000 -1.6454 3.7321", "O 3.2908 -2.8605 -1.8219", "O 0.0000 -0.4302 4.8076", "O 1.2151 -1.6454 2.6566", "O 2.0756 -1.6454 0.3291", "O 0.0000 -3.7210 1.1637", "O 3.2908 0.4302 1.8219", "O -1.2151 -1.6454 2.6566", "O 4.5059 -1.6454 0.3291"], "static_permittivity_in_r2SCAN_xx_yy_zz": [11.6, 11.6, 11.6], "supercells": {"small": {"atoms": 96, "nearest_image_Å": 11.1}, "main": {"atoms": 180, "nearest_image_Å": 13.7, "matrix": [[3, 1, 1], [-1, 0, 2], [-2, -3, -2]], "k_point": [0.23, -0.23, 0.25]}, "large": {"atoms": 360, "nearest_image_Å": 15.9}}}, "notes_on_the_results": {"notes_with_values_in_HSE06_unless_they_name_another_method": ["N_O–N_O(+3) has a state in which atoms of the host have joined or left their sites, which isn't counted, whether the host or a guest holds the further holes. It would lie under the less positive charges for a Fermi level below 1.78 eV. The state that is given lies 0.27 eV above it.", "N_O–N_O(+4) has a state in which atoms of the host have joined or left their sites, which isn't counted, whether the host or a guest holds the further holes. It would lie under the less positive charges for a Fermi level below 2.64 eV.", "N_O–N_O(+6) has a state in which atoms of the host have joined or left their sites, which isn't counted, whether the host or a guest holds the further holes. It would lie under the less positive charges for a Fermi level below 0.94 eV.", "N_O(+5) has a charge correction of 3.1 eV, so its energy is less sure.", "N_O(+5) fits a point charge poorly, so its correction may be off by 0.2 eV, by a rough estimate.", "N_O(+1) has another spin within 0.1 eV, so its spin is undecided.", "As the cell gives it, N_O would also take the charge -3 within 0.3 eV of the conduction band. That isn't counted, as those electrons may be the host's own, and so may those of any level as near to that band.", "N_O(+3) has a state in which atoms of the host have joined or left their sites, which isn't counted, whether the host or a guest holds the further holes. It would lie under the less positive charges for a Fermi level below 1.42 eV.", "N_O(+4) has a state in which atoms of the host have joined or left their sites, which isn't counted, whether the host or a guest holds the further holes. It would lie under the less positive charges for a Fermi level below 1.50 eV.", "N_O(+5) has a state in which atoms of the host have joined or left their sites, which isn't counted, whether the host or a guest holds the further holes. It would lie under the less positive charges for a Fermi level below 1.27 eV. The state that is given lies 1.14 eV above it."]}, "run_times": ["search of many r²SCAN relaxations, four at a time, in the small cell, 14 runs (96 atoms): 1,142 to 2,931 s each on 16 vCPUs (AMD EPYC).", "r²SCAN relaxation, in the main cell, 79 runs: 76 to 529 s each on 8 vCPUs (AMD EPYC, Intel Xeon).", "HSE06 band edges, in the primitive cell (12 atoms): 20 s on 32 vCPUs (AMD EPYC).", "r²SCAN band edges, in the primitive cell, 2 runs (12 atoms): 6 to 15 s each on 32 vCPUs (AMD EPYC).", "HSE06 relaxation, in the main cell, 38 runs: 7 to 28 s each on one H100.", "r²SCAN relaxation, in the large cell, 7 runs: 5 to 15 s each on one H100.", "PBE0 relaxation, in the main cell, 7 runs: 7 to 11 s each on one H100.", "PBE0 band edges, in the primitive cell (12 atoms): 15 s on 32 vCPUs (AMD EPYC)."]}